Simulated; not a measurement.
{"formula": "TlAgSeCl6", "space_group": "P312", "property": "orbital make-up of the electronic states", "method": {"name": "r²SCAN+rVV10, with Löwdin's projections of the states", "program": "our DFT code", "known_error": "In our tests on 61 crystals, our DFT code and VASP agreed within 0.05 eV on a centre and 1 point on a share nine times in ten, but another choice of orbitals often changes a share by 10 to 60% of itself, and typically moves a centre by 0.1 eV, or by 0.3 for an early metal's d and 0.7 for a metal's p."}, "notes": ["Our DFT code projects the states on free atoms' orbitals, made orthogonal by Löwdin's method, and our own script averages over energy, so counts and shares are approximate.", "A shell's centre is the mean energy of the middle 80% of its filled states, over all its element's atoms, and its marks are the means around their 10% and 90% points. Its count includes its share of the bonds, so a formally empty shell has one too.", "The shares of the highest filled and the lowest empty state are means over any states that are degenerate with them. Those within 0.3 eV can differ, since a flatter band nearby can outweigh that state.", "The rest of the states lies in shells that aren't named, such as most elements' outer s, or in no orbital, as between the atoms. Most metals' empty p shells aren't projected on, so their neighbours' counts and shares take in part of that weight.", "These states are calculated without spin–orbit coupling, which would split Se 4p and Tl 6p.", "The remaining notes are on the crystal's structure and ground state.", "r²SCAN+rVV10 puts Cu's and Ag's filled d levels too high, so such a compound's gap is typically 1 to 2 eV too narrow, and can close.", "With spin–orbit coupling a gap in r²SCAN+rVV10 is usually too narrow, so it needn't be nearer the real one than the gap without."], "values": {"filled_shells": {"Tl 6s": {"electrons_per_atom": 1.9, "centre_eV": -3.43, "lower_mark_eV": -5.6, "upper_mark_eV": -0.8}, "Tl 6p": {"electrons_per_atom": 0.7, "centre_eV": null, "lower_mark_eV": null, "upper_mark_eV": -1.4}, "Ag 4d": {"electrons_per_atom": 9.9, "centre_eV": -1.69, "lower_mark_eV": -3.3, "upper_mark_eV": -0.3}, "Se 4p": {"electrons_per_atom": 3.0, "centre_eV": null, "lower_mark_eV": null, "upper_mark_eV": -4.8}, "Cl 3p": {"electrons_per_atom": 5.3, "centre_eV": -2.63, "lower_mark_eV": -5.1, "upper_mark_eV": -1.0}}, "shares_within_0.3_eV_of_the_valence_band_top_percent": {"Cl 3p": 49, "Ag 4d": 45, "Tl 6s": 4, "the rest": 1}, "shares_within_0.3_eV_of_the_conduction_band_bottom_percent": {"Se 4p": 44, "Cl 3p": 38, "Tl 6p": 9, "Ag 4d": 1, "the rest": 9}, "shares_of_the_highest_filled_state_percent": {"Cl 3p": 53, "Ag 4d": 37, "Tl 6s": 10, "the rest": 1}, "shares_of_the_lowest_empty_state_percent": {"Se 4p": 43, "Cl 3p": 35, "Tl 6p": 13, "the rest": 9}}, "structure": {"cell": {"a": 6.773, "c": 6.506}, "sites": [["Tl", "1a", 0, 0, 0], ["Ag", "1d", "1/3", "2/3", 0.5], ["Se", "1f", "2/3", "1/3", 0.5], ["Cl", "6l", 0.3842, 0.0333, 0.7164]], "relaxed_in": "r²SCAN+rVV10", "starting_structure": "a calculated one from the Alexandria database"}, "ground_state": {"method": "r²SCAN+rVV10", "program": "our DFT code", "energy_above_hull_meV_per_atom": 76, "magnetic_order": "none"}, "notes_on_the_results": {"notes": ["Part of Tl 6p lies far down, among the s bands, which pull its lower mark down to −15.2 eV, and can pull its centre too, which comes out at −5.58 eV, so neither is given as a value.", "Part of Se 4p lies far down, among the s bands, which pull its lower mark down to −14.5 eV, and can pull its centre too, which comes out at −6.65 eV, so neither is given as a value.", "Energies are from the valence-band top, and states are counted down to −12 eV, or −17 for Tl 6s, Tl 6p, Se 4p and Cl 3p. A shell may have gaps between its marks, so its centre is a mean and needn't be a level. Weight in a distant band can pull a mark far out, and the centre too."]}, "run_times": {"this_property": ["Our DFT code, r²SCAN+rVV10 single point with density of states (9 atoms, 100 k-points, 900-point k-mesh for the density of states): 35 s on 16 vCPUs (Intel Xeon)."]}}